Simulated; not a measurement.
{"formula": "BaCaTe2", "space_group": "Pmmn", "property": "relaxed structure and formation energy", "method": {"name": "r²SCAN+rVV10", "program": "dft"}, "notes": ["A learned potential took the relaxation's first steps, and DFT finished it. No distortion of lower symmetry was looked for, except any that an order of spins or orbitals brings, so the crystal may be unstable against one.", "The values with spin–orbit coupling rest on a further run, with no atom moved. All the others leave it out.", "The hull is built from a list of measured and predicted phases of these elements, in the same method. Most of those were relaxed by a learned potential and then loosely by DFT, which in a few left the potential's cell as it was.", "A label such as Te1 counts that element's sites, in the structure's order.", "The formation energy is relative to bcc Ba, fcc Ca and trigonal Te.", "The gap in r²SCAN+rVV10 is typically 20 to 30% too narrow, by our tests.", "With spin–orbit coupling a gap in r²SCAN+rVV10 is usually too narrow, so it needn't be nearer the real one than the gap without."], "caution": "Some of these results are doubtful; see the notes after them.", "structure": {"origin_choice": 2, "cell": {"a": 4.689, "b": 6.768, "c": 9.477}, "sites": [["Ba", "2a", 0.25, 0.25, 0.1304], ["Ca", "2a", 0.25, 0.25, 0.6202], ["Te", "2b", 0.25, 0.75, 0.1448], ["Te", "2b", 0.25, 0.75, 0.6054]], "relaxed_in": "r²SCAN+rVV10", "before_relaxation": {"source": "a calculated one from the Alexandria database", "space_group": "Pmmn", "origin_choice": 2, "cell": {"a": 4.735, "b": 6.836, "c": 9.552}, "sites": [["Ba", "2a", 0.25, 0.25, 0.1309], ["Ca", "2a", 0.25, 0.25, 0.6201], ["Te", "2b", 0.25, 0.75, 0.1452], ["Te", "2b", 0.25, 0.75, 0.6047]]}}, "values": {"formation_energy_eV_per_atom": -1.981, "energy_above_hull_meV_per_atom": 39, "cohesive_energy_eV_per_atom": 4.34, "band_gap_eV": 1.83, "gap_is_direct": true, "least_direct_gap_eV": 1.83, "density_g_per_cm3": 4.78, "volume_Å3_per_atom": 37.59, "magnetic_order": "none", "formation_energy_with_spin_orbit_eV_per_atom": -1.974, "band_gap_with_spin_orbit_eV": 1.57, "least_direct_gap_with_spin_orbit_eV": 1.57, "dimensions_of_bonding": 3, "is_polar": false, "nearest_neighbours_Å": {"Ca–Te": 3.17, "Ba–Te": 3.39}, "neighbours": {"Ba": "6 Te (2 at 3.39, 2 at 3.43 and 2 at 3.51 Å) [BaTe₆ octahedron, angles 84 to 95°]", "Ca": "6 Te (2 at 3.17, 2 at 3.23 and 2 at 3.39 Å) [CaTe₆ octahedron, angles 86 to 95°]", "Te1": "2 Ca at 3.23 Å and 4 Ba (2 at 3.39 and 2 at 3.51 Å)", "Te2": "4 Ca (2 at 3.17 and 2 at 3.39 Å) and 2 Ba at 3.43 Å"}, "lowest_mixture_of_other_formulas": [{"formula": "BaTe", "space_group": "Fm-3m", "share_of_atoms": 0.5, "formation_energy_eV_per_atom": -2.114, "structure_is_from": "the Materials Project"}, {"formula": "CaTe", "space_group": "Fm-3m", "share_of_atoms": 0.5, "formation_energy_eV_per_atom": -1.927, "structure_is_from": "the Materials Project"}], "energy_above_that_mixture_meV_per_atom": 39}, "notes_on_the_results": {"notes": ["Through its 6 Te, Ba shares edges with 6 Ba and 6 Ca, and corners with 2 Ba (Ba–Te–Ba 175°) and 4 Ca. Through its 6 Te, Ca shares edges with 6 Ba and 6 Ca, and corners with 4 Ba and 2 Ca (Ca–Te–Ca 175°).", "Another structure of this formula, one from Alexandria in space group R-3m, lies 13 meV per atom below the crystal. That structure has a formation energy of −1.995 eV per atom and 37.2 Å³ per atom, and is listed with 4 atoms in its primitive cell. On its own mesh of k-points, that structure's gap is 1.8 eV in r²SCAN+rVV10.", "No moments survive from a start with parallel spins.", "The band gap is direct, at Γ."], "on_the_method": {"known_error": "On compounds with a large volume per atom in our tests, it missed measured formation enthalpies by 0.06 eV per atom and volumes by 1.7% on average. Its competing phases and elements may have used any of our builds. Put on one zero, their energies agreed within 0.13 meV per atom in nine of ten, but about one magnetic run in fifty ended in another state."}}, "run_times": {"relaxation_and_ground_state": ["The learned potential PET-MAD, first guess at the structure, which DFT may not use (8 atoms): 10 s on 4 vCPUs (AMD EPYC).", "r²SCAN+rVV10 single point, 2 runs (8 atoms): 6 s (24 k-points) and 12 s (36 k-points, spin-polarised) on 4 vCPUs (AMD EPYC).", "r²SCAN+rVV10 relaxation (8 atoms, 36 k-points, 5 steps): 15 s on 4 vCPUs (AMD EPYC).", "r²SCAN+rVV10 relaxation (8 atoms, 120 k-points, 3 steps): 10 s on 16 vCPUs (AMD EPYC).", "r²SCAN+rVV10 single point with band energies (8 atoms, 36 k-points, bands at 69 k-points): 10 s on 16 vCPUs (AMD EPYC).", "r²SCAN+rVV10 single point with band energies (8 atoms, 36 k-points, bands at 8 k-points): 9 s on 4 vCPUs (AMD EPYC).", "r²SCAN+rVV10+SOC single point with band energies, 2 runs (8 atoms, 24 k-points): 10 s (with a search for the band edges over many further k-points) and 11 s (bands at 11 k-points) on 16 vCPUs (AMD EPYC).", "Together these used 14 vCPU-minutes."]}}